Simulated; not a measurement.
{"formula": "LuYO2(O2)", "space_group": "Cm", "property": "point defect", "of": {"defect": "Cl on O's site", "site": ["O", "2a", 0.5872, 0, 0.7842]}, "method": {"name": "DD-RSH-CAM supercell at one k-point, with the atoms held where r²SCAN left them after a search in PBEsol, and corrected for its size", "program": "VASP 6.6.1, with our DFT code for the band gap and the permittivities, and pydefect 0.10.1 for the correction", "known_error": "Seventeen donors' levels were 0.19 eV from measured ones on average, but the six deeper than 0.1 eV were 0.4 off and the worst 1.7."}, "notes": ["Only the nearest neighbours are listed, so longer bonds may be left out.", "In our tests on nine oxides of Zn, Cd or main-group metals, DD-RSH-CAM's gap was always wider than the measured one, by 0.7 eV on average. So this gap may be too wide, and levels may lie nearer one edge or both than is given.", "The remaining notes are on the crystal's structure and ground state.", "The gap in r²SCAN is typically 20 to 30% too narrow, by our tests."], "caution": "Some of these results are doubtful; see the notes after them.", "structure": {"cell": {"a": 6.77, "b": 3.65, "c": 6.103, "beta": 96.04}, "sites": [["Lu", "2a", 0, 0, 0], ["Y", "2a", 0.3635, 0, 0.457], ["O", "2a", 0.0346, 0, 0.3693], ["O", "2a", 0.327, 0, 0.0773], ["O", "2a", 0.5872, 0, 0.7842], ["O", "2a", 0.7745, 0, 0.6817]], "relaxed_in": "r²SCAN", "starting_structure": "a calculated one from the Alexandria database"}, "values": {"host_band_gap_eV": 7.42, "stable_charges": [1, 0, -1], "transition_levels": [{"charges": "+1/0", "above_valence_band_eV": 3.2, "below_conduction_band_eV": 4.22}, {"charges": "0/-1", "above_valence_band_eV": 3.85, "below_conduction_band_eV": 3.56}]}, "ground_state": {"method": "r²SCAN", "program": "our DFT code", "energy_above_hull_meV_per_atom": 17, "magnetic_order": "none"}, "notes_on_the_results": {"notes": ["Charges from +1 to −1 were calculated, in a supercell of 66 atoms whose images lie 9.5 Å apart. There, at one mean-value k-point, away from Γ, VASP relaxed 13 defect structures with PBEsol, and then, with r²SCAN, the best at each charge that the defect held. A relaxation stops, often at its first step in the second functional, once it is predicted to gain under 4 meV more in the first or 8 meV in the second, and that gain is counted. One that runs out of steps may have up to 50 meV left. The size correction (after Kumagai and Oba) uses a static permittivity of 10.4 to 11.6 by axis. Of three sites it is on the one that is lowest at a charge of +1, by 0.10 and 0.45 eV in PBEsol. Its other charges were started only there, and on another site its levels may differ. Of the four sites that O has, only three were calculated.", "VASP then ran DD-RSH-CAM on three of the defect's structures and on the perfect cell, with the atoms held. Those are the states that were stable in r²SCAN or might become so, and the hybrid hasn't tested any other charge. The valence-band top is the perfect cell's highest level, moved by r²SCAN's step from its k-point to the true top, and the gap of 7.4 eV is DD-RSH-CAM's by our DFT code. DD-RSH-CAM's share of exact exchange falls from 100% at short range to 26% at long range, which is the inverse of the crystal's electronic permittivity, and is half way between at 0.3 Å.", "As the Fermi level rises through the gap, the defect's charge goes from +1 to 0, then −1. (+1/0) lies 3.20 eV above the valence-band top and 4.22 eV below the conduction-band bottom. (0/−1) lies 3.85 eV above the valence-band top and 3.56 eV below the conduction-band bottom.", "Counting from the valence-band top, the study from r²SCAN's energies, in HSE06's gap of 5.9 eV, has (+1/0) at 2.24 eV; (0/−1) at 2.65 eV. That puts (+1/0) 3.61 eV and (0/−1) 3.20 eV below HSE06's conduction-band bottom.", "At a charge of +1, it has 1 O at 1.64 Å, where O had 1 O at 1.47 Å. At a charge of 0, with one unpaired electron and 62% of the atoms' spin on one O, it has 1 O at 2.11 Å and 2 Lu at 2.53 Å, where O had 1 O at 1.47 Å and 2 Lu at 2.36 Å, and one O atom has moved 0.7 Å away from the defect's site. At a charge of −1, it has 6 O at 2.45 to 2.98 Å, 3 Lu at 2.56 to 2.87 Å and 1 Y at 2.56 Å, where O had 6 O at 1.47 to 2.92 Å, 3 Lu at 2.36 to 2.96 Å and 1 Y at 2.38 Å, and one O atom has moved 1.2 Å away from the defect's site.", "At a charge of +1, DD-RSH-CAM leaves a force of 1.5 eV/Å, net of any in the perfect cell, on an atom, so that state might gain up to some tenths of an eV by relaxing."]}, "run_times": {"this_property": ["Our DFT code, r²SCAN DFPT permittivity and Born charges with their ground state (6 atoms, 128 k-points, further k-points of its own for the field's response): 6 s on 16 vCPUs (AMD EPYC).", "Our DFT code, RPA@r²SCAN dielectric matrix at one q-point with its ground state (6 atoms, 9 k-points, 673 empty bands, 150 eV screening cutoff): 13 s on 4 vCPUs (Intel Xeon).", "Our DFT code, DD-RSH-CAM single point (6 atoms, 75 k-points): 14 s on 16 vCPUs (AMD EPYC).", "Our DFT code, DD-RSH-CAM's screened stand-in single point with band energies (6 atoms, 75 k-points, bands at 8 k-points): 45 s on 16 vCPUs (AMD EPYC).", "Our DFT code, r²SCAN single point (6 atoms, 128 k-points): 10 s on 4 vCPUs (Intel Xeon Platinum 8488C).", "Our DFT code, HSE06 single point with band energies (6 atoms, 75 k-points, bands at 8 k-points): 32 s on 16 vCPUs (AMD EPYC).", "Our DFT code, r²SCAN single point with band energies (6 atoms, 256 k-points, bands at 4 k-points): 7 s on 4 vCPUs (Intel Xeon 6975P-C).", "Our DFT code, r²SCAN DFPT Γ-point phonons, permittivity and Born charges with their ground state (6 atoms, 128 k-points, further k-points of its own for the field's response): 22 s on 4 vCPUs (Intel Xeon 6975P-C).", "pydefect, finite-size charge corrections, 14 runs: 2 to 3 s each on 4 vCPUs (AMD EPYC), summing to 32 s.", "Its runs, timed or not, include those on the perfect crystal, and the semilocal search for the defect's structures."]}}